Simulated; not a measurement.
{"formula": "K8OI3Cl3", "space_group": "R-3m", "property": "electric field gradients and quadrupole couplings", "method": {"name": "r²SCAN+rVV10", "program": "dft", "known_error": "In our tests on 74 crystals, 83 quadrupole couplings of various elements lay typically 10% from the measured ones, and within 25% four times in five, though small ones can be far off."}, "notes": ["The gradients are for atoms at rest. Vzz is the tensor's principal value of largest size. A coupling is the size of eQVzz/h, for the isotope's tabulated quadrupole moment Q (Stone, IAEA, INDC(NDS)-0833, 2021). A site's number counts its element's sites in the structure's order.", "Spin–orbit coupling is left out, which can move the gradients at and beside I. In our tests it moved some heavy elements' by next to nothing, and Bi's in Bi₂Se₃ by over half.", "The remaining notes are on the crystal's structure and ground state.", "The gap in r²SCAN+rVV10 is typically 20 to 30% too narrow, by our tests."], "caution": "Some of these results are doubtful; see the notes after them.", "values": {"sites": {"K1": {"Vzz_1e21_V_per_m2": -0.31, "asymmetry": 0.0, "isotope": "39K", "quadrupole_coupling_size_MHz": 0.453, "highest_NQR_line_MHz": 0.227}, "K2": {"Vzz_1e21_V_per_m2": -1.7, "asymmetry": 0.21, "isotope": "39K", "quadrupole_coupling_size_MHz": 2.48, "highest_NQR_line_MHz": 1.25}, "O": {"Vzz_1e21_V_per_m2": -0.105, "asymmetry": 0.0, "isotope": "17O", "quadrupole_coupling_size_MHz": 0.065, "highest_NQR_line_MHz": 0.02}, "I": {"Vzz_1e21_V_per_m2": 6.53, "asymmetry": 0.92, "isotope": "127I", "quadrupole_coupling_size_MHz": 109, "highest_NQR_line_MHz": 29.1}, "Cl": {"Vzz_1e21_V_per_m2": 0.74, "asymmetry": 0.99, "isotope": "35Cl", "quadrupole_coupling_size_MHz": 1.47, "highest_NQR_line_MHz": 0.845}}}, "structure": {"cell": {"a": 9.034, "c": 23.659}, "sites": [["K", "6c", 0, 0, 0.2609], ["K", "18h", 0.14, 0.86, 0.0616], ["O", "3a", 0, 0, 0], ["I", "9d", 0.5, 0, 0.5], ["Cl", "9e", 0.5, 0, 0]], "relaxed_in": "r²SCAN+rVV10", "starting_structure": "a calculated one from the Alexandria database"}, "ground_state": {"method": "r²SCAN+rVV10", "program": "dft", "energy_above_hull_meV_per_atom": 47, "magnetic_order": "none"}, "notes_on_the_results": {"notes": ["By Löwdin's projections, Cl's p orbital along the axis of Vzz holds 1.93 electrons, and the two across it 1.94 each on average. These counts move charge from anions to cations, so they compare only between sites with like neighbours, and to about 0.03 electron. In our tests an imbalance of under 0.2 electron followed the gradient poorly.", "Where the asymmetry is near 1, Vzz's sign and axis say little."]}, "run_times": {"this_property": ["r²SCAN+rVV10 single point with electric field gradients (15 atoms, 4×4×4 k-mesh): 41 s on 4 vCPUs (Intel Xeon).", "r²SCAN+rVV10 single point (15 atoms, 4×4×4 k-mesh): 42 s on 4 vCPUs (Intel Xeon).", "Together these used 5.5 vCPU-minutes."]}}